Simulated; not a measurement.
{"material": "amorphous Al₄₇B₃₄Si₁₉ oxynitride with 5% N", "nominal_atomic_percent": {"Al": 18.39, "B": 13.3, "N": 3.04, "O": 57.83, "Si": 7.43}, "how_its_cells_were_made": "The learned potential PET-MAD-S 1.6 cooled 6 melts of about 98 atoms (starting temperature 3200 to 4300 K) at 89 to 120 K/ps, with its pressure corrected to DFT's, to 45% of their starting temperature, and then to 300 K in a few ps. VASP, in r²SCAN+rVV10 without spin, then relaxed each glass's atoms and volume at 0 K. Springs kept the hot anions from pairing. So fast a quench leaves more disorder than a real glass has, and the composition may really crystallise or unmix.", "cell": "Number 4 of 6. One cell's values scatter about the glass's.", "atoms_in_the_cell": {"Al": 18, "B": 13, "N": 3, "O": 56, "Si": 7}, "structure": {"method": "A learned potential's quench, last relaxed in r²SCAN+rVV10 by our DFT code.", "cubic_cell_side_angstrom": 10.55, "positions_angstrom": {"Al": [[4.17, 8.76, 8.29], [2.11, 3.21, 1.98], [9.17, 6.48, 6.49], [0.25, 2.44, 10.08], [9.83, 4.66, 1.53], [0.3, 3.62, 7.58], [0.94, 5.61, 9.77], [3.72, 3.95, 6.35], [9.95, 7.57, 10.29], [7.27, 8.16, 8.83], [4.77, 6.6, 3.47], [1.04, 0.92, 2.54], [9.0, 10.07, 0.46], [2.99, 1.41, 8.32], [5.1, 9.39, 4.59], [1.64, 5.99, 3.11], [5.78, 2.82, 8.37], [0.99, 8.29, 7.78]], "B": [[6.94, 1.77, 10.26], [5.81, 8.69, 2.18], [1.14, 5.2, 5.96], [5.27, 6.66, 10.39], [6.3, 10.34, 0.72], [4.44, 6.84, 6.07], [0.39, 0.3, 9.1], [4.57, 1.12, 0.01], [0.92, 8.69, 1.9], [3.9, 5.1, 1.43], [8.76, 3.52, 9.53], [2.45, 10.16, 6.48], [2.99, 7.35, 9.85]], "N": [[6.46, 6.7, 9.67], [7.37, 0.54, 0.19], [2.11, 0.82, 5.73]], "O": [[5.88, 9.39, 8.56], [1.11, 3.97, 9.25], [10.48, 5.27, 6.72], [2.46, 1.94, 3.19], [10.23, 5.99, 0.45], [0.02, 1.23, 3.9], [1.23, 1.38, 8.71], [4.33, 7.69, 10.06], [3.4, 1.02, 9.97], [7.47, 2.85, 9.64], [2.41, 6.29, 10.4], [2.53, 8.21, 8.88], [3.98, 2.8, 5.08], [6.42, 1.37, 7.61], [9.47, 3.41, 0.32], [8.64, 4.92, 2.69], [4.32, 5.52, 5.76], [0.19, 2.7, 6.11], [8.53, 9.29, 4.82], [0.95, 4.53, 2.31], [1.47, 9.84, 2.34], [3.45, 10.36, 7.53], [0.34, 9.65, 8.6], [8.82, 10.04, 2.23], [3.43, 5.69, 2.68], [4.53, 7.68, 4.9], [5.52, 2.03, 10.08], [6.45, 9.0, 1.02], [4.16, 0.19, 4.14], [6.15, 4.48, 7.96], [6.31, 5.9, 3.45], [7.84, 6.77, 7.66], [1.19, 7.49, 2.48], [4.72, 7.99, 2.37], [6.45, 9.23, 3.35], [0.29, 6.98, 8.82], [0.05, 8.77, 0.8], [9.61, 2.83, 8.61], [8.4, 6.13, 5.04], [1.92, 8.94, 6.4], [4.92, 5.69, 0.73], [8.01, 9.61, 7.43], [10.09, 0.21, 6.3], [5.02, 0.25, 0.95], [2.02, 4.41, 6.69], [4.01, 2.82, 7.8], [8.52, 4.87, 9.14], [8.33, 7.51, 2.84], [3.46, 3.87, 1.14], [8.57, 8.61, 9.94], [4.49, 7.4, 7.27], [1.08, 2.07, 1.13], [9.99, 8.08, 6.62], [1.36, 5.82, 4.81], [5.89, 9.84, 6.01], [10.11, 0.68, 10.15]], "Si": [[9.19, 9.46, 6.26], [7.14, 5.56, 8.64], [7.9, 6.06, 3.53], [0.42, 1.28, 5.45], [6.52, 10.37, 7.34], [8.17, 9.05, 3.27], [3.28, 1.45, 4.57]]}}, "density": {"method": "The volume that VASP's r²SCAN+rVV10 gave after the learned potential's quench.", "known_error": "It was 4% from the measured density (root mean square) in 45 oxide glasses and dense films.", "g_per_cm3": 2.49}, "thermal_conductivity": {"method": "Calculated by the harmonic theory of Allen and Feldman, in r²SCAN+rVV10 without spin, by our plane-wave PAW DFT code. That relaxed the cell's atoms again at its volume, to 0.003 eV/Å, and found its force constants by perturbation theory, at 500 eV and Γ. They were interpolated to 4×4×4 wavevectors, with the long-ranged forces of the Born charges. A mode's diffusivity sums its couplings to the others by the heat flux, and we gave that sum's delta function a Gaussian's standard deviation of 1.7 meV, which is four spacings of the lower half of the modes. The modes have Bose–Einstein statistics, and the structure is frozen at every temperature. Anharmonicity, the long free paths of sound waves, any electrons' heat and a film's interfaces are left out.", "known_error": "It usually reads low, and it failed its check on films. For about 55 bulk oxide glasses at room temperature, it gave a median 0.8 of the measured value, and 0.65 to 1.1 for eight in ten. About a quarter of those were measured as diffusivities, which we multiplied by our own heat capacities. For 19 oxide and nitride films the median was 0.8 too, but that range was 0.5 to 1.6, and it predicted the changes between one laboratory's films no better than assuming none. In–Zn and In–Ga–Zn oxides read 0.45 to 0.75, and no oxide of Hf or Zr could be checked. Other temperatures are nearly unchecked, and the cold values can be much lower still, as Si₃N₄'s was at 100 K.", "at_300_k_w_per_m_k": 0.944, "along_x_y_and_z_at_300_k_w_per_m_k": [0.94, 1.04, 0.853], "by_temperature_w_per_m_k": {"100 K": 0.422, "150 K": 0.618, "200 K": 0.762, "250 K": 0.867, "300 K": 0.944, "400 K": 1.05, "500 K": 1.11, "600 K": 1.15}}, "dielectric_response": {"method": "Perturbation theory in r²SCAN+rVV10 by our DFT code, on a shifted 2×2×2 mesh, with the ions' part from the harmonic modes at Γ. One soft mode can dominate that part in a cell.", "known_error": "These weren't themselves checked against measurements. In 356 oxide cells both constants were a median 2% above those of a method in VASP, whose static constant erred by about 25% against measured oxides. That one was 1.6 to 1.8 times too high for five of nine films with much La or Zr, and only 0.4 to 0.6 of the four highest measured constants, those of Nb₂O₅, SrTa₂O₆, LaLuO₃ and a bismuth borate.", "electronic_dielectric_constant": 2.47, "static_dielectric_constant": 5.63, "mean_born_charges_e": {"Al": 2.78, "B": 2.14, "N": -1.94, "O": -1.68, "Si": 3.16}}, "run_times": ["r²SCAN+rVV10 relaxation, perturbation theory with a field and Allen–Feldman sums in our DFT code (97 atoms): 301 s on 16 vCPUs (AMD EPYC)."]}